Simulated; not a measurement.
{"subject": "Diffusion of W's own atoms along the Σ5 (210)[001] symmetric tilt boundary of W (bcc)", "series": ["Solutes and the host's own atoms diffusing along the Σ5 (210)[001] symmetric tilt boundary of W (bcc), in which the moving element changes", "Diffusion of the host's own atoms along grain boundaries of W (bcc), in which the boundary changes", "Diffusion of the host's own atoms along the Σ5 (210)[001] symmetric tilt boundary of metals, in which the host changes"], "method": "Plane-wave PAW r²SCAN, at a cutoff of 330 eV, with no spin–orbit coupling, zero-point energy, tunnelling or entropy. The periodic cell has 146 sites and one defect, 7.1 Å from its images. Its size is fixed, as are the atoms at its second boundary, 13.2 Å away. The perfect crystal's cell has 128 sites, and meshes that are about as dense. A learned potential proposed the defect's forms and the hops between them, some of several atoms at once, within about 4.5 Å of the boundary. An optimiser of ours then relaxed on r²SCAN's forces the forms that might be lowest, and the forms and saddles of the lowest routes, aiming at 0.03 eV/Å, on 4 k-points and with a Gaussian smearing of 0.25 eV. Those runs had no spin. Hops in which atoms pass from site to site in a ring round the cell were left out. Each relaxed hop was traced from end to end, in steps that move no atom by more than about 1 Å, so a short one may have no points but its ends and its top. No frequencies were calculated. Each energy is a single point on 24 k-points, with a search for lower electronic states, extrapolated from a smearing of 0.15 eV. There the program solves a few k-points and interpolates to the rest, and the search's trials take a coarser mesh. The other methods are such single points on r²SCAN's deciding structures, on 24 k-points, scaled to their own volume of W: PBEsol (330 eV, lengths × 0.9952) and RPBE (330 eV, lengths × 1.0091). Lengths, charges and moments are r²SCAN's. A route is a chain of hops that carries the defect on without end, at least partly along the named direction, and its migration barrier is its highest point over that defect's lowest form. An activation energy adds the cost of forming that defect, with the host's atoms taken from or given to the perfect crystal.", "known_errors": "In random cases without a gap, a second search, twice as hard and on another potential, changed the easiest direction's value by 0.03 eV on average (2% of the mean value), and by over 0.1 eV in 4 of 32, and the other direction's by 0.02 eV on average (1% of the mean value), and by over 0.1 eV in 3 of 32. In tests, mostly of metals' grain boundaries, a new search in a cell of about twice the area changed the easiest direction's value by 0.15 eV on average (8% of the mean value), and by over 0.1 eV in 7 of 12, and the other direction's by 0.13 eV on average (6% of the mean value), and by over 0.1 eV in 3 of 11. One ordered boundary or interface at 0 K isn't a real one, which is more disordered and has many routes.", "lab_check": "This sort missed its lab check, of activation energies in metals. Differences between guests in one metal were off by 0.41 eV, or 148% of their measured size. Differences between metals' self-diffusion were off by 0.50 eV, or 54% of their measured size. Most guests' measurements are of the triple product, which includes segregation, and were compared with the route's top over the guest in the perfect crystal. The median of three of our higher-energy boundaries stood for a polycrystal. Each was taken in its easiest direction, though a real polycrystal needs the harder ones too.", "clean_boundary": {"method": "r²SCAN", "crystal": "bcc", "sigma": 5, "disorientation_deg": 36.87, "energy_J_m2": 2.856, "excess_volume_A": 0.3, "work_of_separation_J_m2": 5.21, "roomiest_hole_radius_A": 2.09, "roomiest_hole_radius_in_the_bulk_A": 1.77, "repeat_in_coincidence_cells": 4, "found_by": "A search of 7,752 trials on interatomic potentials, ranked by the learned PET-MAD, varied the grains' slide, the boundary's number of atoms and its repeat, at the crystal's composition. r²SCAN relaxed the lowest candidates, and this is the lowest of those that ended soundly, or the simplest that ties with it. Another form lies within 3% of its energy."}, "doubts": ["Some of these results are doubtful; see the notes after them."], "in_the_perfect_crystal": [{"defect": "the W vacancy", "searched": {"PET-MAD": {"starts": 5, "forms": 1, "paths": 2}, "r²SCAN": {"forms": 1, "paths": 1}}, "forms": [{"form": "A", "emptiest_W_site_before_it_was_emptied": {"neighbours_A": {"W": [2.74, 2.74, 2.74, 2.74, 2.74, 2.74, 2.74, 2.74, 3.17, 3.17, 3.17, 3.17, 3.17, 3.17]}, "next_atom_beyond_those_A": 4.48, "Voronoi_volume_A3": 15.9}, "nearest_atom_to_that_site_now_A": 2.72, "over_the_lowest_form_eV": {"r²SCAN": 0.0}}], "formation_energy_eV": {"r²SCAN": 3.56, "PBEsol": 3.39, "RPBE": 3.18}, "main_hops": [{"hop": 1, "between_forms": ["A", "A"], "atoms_that_move_A": [["W", 2.7]], "W_at_the_top": {"neighbours_A": {"W": [2.67, 2.67, 2.67, 2.68, 2.68, 2.68]}, "next_atom_beyond_those_A": 3.37, "Voronoi_volume_A3": 19.6, "Bader_charge_e": 0.11}, "top_over_its_two_ends_eV": {"r²SCAN": [1.92, 1.92]}, "top_over_the_lowest_form_eV": {"r²SCAN": 1.92}}], "lowest_route_in_any_direction": {"hops_in_a_repeat": 1, "repeat_A": 2.74, "highest_hop": 1, "migration_barrier_eV": {"r²SCAN": 1.92, "PBEsol": 1.76, "RPBE": 1.69}}}, {"defect": "the W interstitial", "searched": {"PET-MAD": {"starts": 35, "forms": 3, "paths": 283}, "r²SCAN": {"forms": 3, "paths": 4, "further_tops_looked_at": 34}}, "forms": [{"form": "A", "W_atom_farthest_off_a_site": {"neighbours_A": {"W": [2.24, 2.29, 2.51, 2.64, 2.64, 2.77, 2.77]}, "next_atom_beyond_those_A": 3.02, "Voronoi_volume_A3": 14.1, "from_the_nearest_W_site_A": 1.12, "Bader_charge_e": -0.31}, "host_atoms_well_off_their_sites": 2, "over_the_lowest_form_eV": {"r²SCAN": 0.0}}, {"form": "B", "W_atom_farthest_off_a_site": {"neighbours_A": {"W": [2.23, 2.29, 2.51, 2.63, 2.64, 2.77, 2.78]}, "next_atom_beyond_those_A": 3.04, "Voronoi_volume_A3": 14.1, "from_the_nearest_W_site_A": 1.12, "Bader_charge_e": -0.31}, "host_atoms_well_off_their_sites": 2, "over_the_lowest_form_eV": {"r²SCAN": 0.0}}, {"form": "C", "W_atom_farthest_off_a_site": {"neighbours_A": {"W": [2.23, 2.29, 2.51, 2.63, 2.65, 2.76, 2.78]}, "next_atom_beyond_those_A": 3.02, "Voronoi_volume_A3": 14.1, "from_the_nearest_W_site_A": 1.12, "Bader_charge_e": -0.31}, "host_atoms_well_off_their_sites": 2, "over_the_lowest_form_eV": {"r²SCAN": 0.0}}], "formation_energy_eV": {"r²SCAN": 11.02, "PBEsol": 10.66, "RPBE": 10.24}, "main_hops": [{"hop": 1, "between_forms": ["C", "C"], "atoms_that_move_A": [["W", 1.17], ["W", 1.17], ["W", 0.89], ["W", 0.89]], "W_at_the_top": {"neighbours_A": {"W": [2.27, 2.27, 2.57, 2.57, 2.7, 2.7, 2.83, 2.84]}, "next_atom_beyond_those_A": 3.3, "Voronoi_volume_A3": 14.1, "Bader_charge_e": -0.35}, "top_over_its_two_ends_eV": {"r²SCAN": [0.07, 0.07]}, "top_over_the_lowest_form_eV": {"r²SCAN": 0.07}}], "lowest_route_in_any_direction": {"hops_in_a_repeat": 2, "repeat_A": 10.98, "highest_hop": 1, "migration_barrier_eV": {"r²SCAN": 0.07, "PBEsol": 0.03, "RPBE": 0.05}}}], "at_the_boundary": [{"defect": "the W vacancy", "searched": {"PET-MAD": {"starts": 57, "forms": 33, "paths": 115}, "r²SCAN": {"forms": 9, "paths": 7, "further_tops_looked_at": 7}}, "forms": [{"form": "A", "emptiest_W_site_before_it_was_emptied": {"height_A": 0.32, "neighbours_A": {"W": [2.52, 2.58, 2.63, 2.66, 2.74, 2.78, 2.79, 2.94, 3.04]}, "next_atom_beyond_those_A": 3.29, "Voronoi_volume_A3": 16.1}, "nearest_atom_to_that_site_now_A": 1.62, "host_atoms_well_off_their_sites": 3, "over_the_lowest_form_eV": {"r²SCAN": 0.0}}, {"form": "B", "emptiest_W_site_before_it_was_emptied": {"height_A": 0.32, "neighbours_A": {"W": [2.52, 2.58, 2.63, 2.66, 2.74, 2.78, 2.79, 2.94, 3.04]}, "next_atom_beyond_those_A": 3.29, "Voronoi_volume_A3": 16.1}, "nearest_atom_to_that_site_now_A": 1.54, "host_atoms_well_off_their_sites": 2, "over_the_lowest_form_eV": {"r²SCAN": 0.0}}, {"form": "C", "emptiest_W_site_before_it_was_emptied": {"height_A": 0.32, "neighbours_A": {"W": [2.52, 2.58, 2.63, 2.66, 2.74, 2.78, 2.79, 2.94, 3.04]}, "next_atom_beyond_those_A": 3.29, "Voronoi_volume_A3": 16.1}, "nearest_atom_to_that_site_now_A": 1.67, "host_atoms_well_off_their_sites": 2, "over_the_lowest_form_eV": {"r²SCAN": 0.01}}, {"form": "D", "emptiest_W_site_before_it_was_emptied": {"height_A": 0.32, "neighbours_A": {"W": [2.52, 2.58, 2.63, 2.66, 2.74, 2.78, 2.79, 2.94, 3.04]}, "next_atom_beyond_those_A": 3.29, "Voronoi_volume_A3": 16.1}, "nearest_atom_to_that_site_now_A": 1.69, "host_atoms_well_off_their_sites": 3, "over_the_lowest_form_eV": {"r²SCAN": 0.02}}, {"form": "E", "emptiest_W_site_before_it_was_emptied": {"height_A": 0.0, "neighbours_A": {"W": [2.52, 2.52, 2.62, 2.62, 2.85, 2.85, 2.86, 2.86]}, "next_atom_beyond_those_A": 3.32, "Voronoi_volume_A3": 16.7}, "nearest_atom_to_that_site_now_A": 2.02, "over_the_lowest_form_eV": {"r²SCAN": 0.35}}, {"form": "F", "emptiest_W_site_before_it_was_emptied": {"height_A": 1.06, "neighbours_A": {"W": [2.62, 2.67, 2.68, 2.69, 2.73, 2.75, 2.86, 2.94, 3.09, 3.14, 3.15, 3.18, 3.36]}, "next_atom_beyond_those_A": 4.21, "Voronoi_volume_A3": 16.1}, "nearest_atom_to_that_site_now_A": 2.11, "host_atoms_well_off_their_sites": 6, "over_the_lowest_form_eV": {"r²SCAN": 1.43}}, {"form": "G", "emptiest_W_site_before_it_was_emptied": {"height_A": 0.32, "neighbours_A": {"W": [2.52, 2.58, 2.63, 2.66, 2.74, 2.78, 2.79, 2.94, 3.04]}, "next_atom_beyond_those_A": 3.29, "Voronoi_volume_A3": 16.1}, "nearest_atom_to_that_site_now_A": 1.69, "host_atoms_well_off_their_sites": 2, "over_the_lowest_form_eV": {"r²SCAN": 1.62}}], "formation_energy_eV": {"r²SCAN": 0.55, "PBEsol": 0.47, "RPBE": 0.37}, "main_hops": [{"hop": 1, "between_forms": ["B", "C"], "atoms_that_move_A": [["W", 0.84]], "W_at_the_top": {"height_A": 1.01, "neighbours_A": {"W": [2.79, 2.88, 2.89, 2.92, 2.94, 2.96, 3.04, 3.13, 3.17, 3.19, 3.2, 3.24, 3.28]}, "next_atom_beyond_those_A": 3.62, "Voronoi_volume_A3": 19.1, "Bader_charge_e": 0.13}, "top_over_its_two_ends_eV": {"r²SCAN": [0.19, 0.19]}, "top_over_the_lowest_form_eV": {"r²SCAN": 0.19}}, {"hop": 2, "between_forms": ["D", "C"], "atoms_that_move_A": [["W", 0.84]], "W_at_the_top": {"height_A": 1.0, "neighbours_A": {"W": [2.8, 2.88, 2.88, 2.93, 2.94, 2.96, 3.01, 3.13, 3.17, 3.2, 3.21, 3.24, 3.28]}, "next_atom_beyond_those_A": 3.63, "Voronoi_volume_A3": 19.1, "Bader_charge_e": 0.13}, "top_over_its_two_ends_eV": {"r²SCAN": [0.19, 0.2]}, "top_over_the_lowest_form_eV": {"r²SCAN": 0.21}}, {"hop": 3, "between_forms": ["C", "C"], "atoms_that_move_A": [["W", 1.4], ["W", 1.4], ["W", 1.36], ["W", 1.36]], "W_at_the_top": {"height_A": 0.1, "neighbours_A": {"W": [2.59, 2.62, 2.73, 2.82, 2.85, 2.87, 2.91, 3.02, 3.04]}, "next_atom_beyond_those_A": 3.29, "Voronoi_volume_A3": 17.7, "Bader_charge_e": 0.04}, "top_over_its_two_ends_eV": {"r²SCAN": [0.4, 0.4]}, "top_over_the_lowest_form_eV": {"r²SCAN": 0.41}}, {"hop": 4, "between_forms": ["B", "C"], "atoms_that_move_A": [["W", 1.9], ["W", 1.88], ["W", 1.75], ["W", 1.73], ["W", 1.05]], "W_at_the_top": {"height_A": 0.19, "neighbours_A": {"W": [2.58, 2.62, 2.68, 2.79, 2.82, 2.88, 2.91, 3.2, 3.21]}, "next_atom_beyond_those_A": 3.41, "Voronoi_volume_A3": 18.9, "Bader_charge_e": 0.01}, "top_over_its_two_ends_eV": {"r²SCAN": [0.46, 0.46]}, "top_over_the_lowest_form_eV": {"r²SCAN": 0.47}}, {"hop": 5, "between_forms": ["A", "F"], "atoms_that_move_A": [["W", 1.95], ["W", 0.94]], "W_at_the_top": {"height_A": 0.39, "neighbours_A": {"W": [2.55, 2.56, 2.67, 2.69, 2.71]}, "next_atom_beyond_those_A": 3.05, "Voronoi_volume_A3": 18.4, "Bader_charge_e": 0.04}, "top_over_its_two_ends_eV": {"r²SCAN": [1.75, 0.32]}, "top_over_the_lowest_form_eV": {"r²SCAN": 1.75}}, {"hop": 6, "between_forms": ["D", "F"], "atoms_that_move_A": [["W", 2.56], ["W", 2.2], ["W", 1.9], ["W", 1.43], ["W", 1.09], ["W", 0.91]], "W_at_the_top": {"height_A": 1.5, "neighbours_A": {"W": [2.62, 2.63, 2.8, 2.85, 2.86, 2.92, 2.93, 3.01, 3.18, 3.27]}, "next_atom_beyond_those_A": 3.4, "Voronoi_volume_A3": 18.5, "Bader_charge_e": 0.08}, "top_over_its_two_ends_eV": {"r²SCAN": [2.19, 0.78]}, "top_over_the_lowest_form_eV": {"r²SCAN": 2.21}}], "lowest_route_along_[001]": {"hops_in_a_repeat": 3, "repeat_A": {"[001]": 12.68, "[1-20]": 0.0}, "highest_hop": 4, "migration_barrier_eV": {"r²SCAN": 0.47, "PBEsol": 0.59, "RPBE": 0.56}}, "lowest_route_along_[1-20]": {"hops_in_a_repeat": 5, "repeat_A": {"[001]": 12.68, "[1-20]": 7.09}, "highest_hop": 6}}, {"defect": "the W interstitial", "searched": {"PET-MAD": {"starts": 284, "forms": 45, "paths": 388}, "r²SCAN": {"forms": 13, "paths": 10, "further_tops_looked_at": 11}}, "forms": [{"form": "A", "W_atom_farthest_off_a_site": {"height_A": 0.18, "neighbours_A": {"W": [2.47, 2.5, 2.6, 2.62, 2.63, 2.7, 2.83, 2.85, 3.15, 3.18, 3.18]}, "next_atom_beyond_those_A": 3.56, "Voronoi_volume_A3": 15.5, "from_the_nearest_W_site_A": 1.54, "Bader_charge_e": -0.07}, "host_atoms_well_off_their_sites": 5, "over_the_lowest_form_eV": {"r²SCAN": 0.0}}, {"form": "B", "W_atom_farthest_off_a_site": {"height_A": 0.15, "neighbours_A": {"W": [2.34, 2.42, 2.57, 2.65, 2.77, 2.79]}, "next_atom_beyond_those_A": 3.02, "Voronoi_volume_A3": 16.0, "from_the_nearest_W_site_A": 1.77, "Bader_charge_e": -0.16}, "host_atoms_well_off_their_sites": 1, "over_the_lowest_form_eV": {"r²SCAN": 0.15}}, {"form": "C", "W_atom_farthest_off_a_site": {"height_A": 1.48, "neighbours_A": {"W": [2.45, 2.49, 2.63, 2.67, 2.67, 2.75, 2.8, 2.85, 2.94, 3.0]}, "next_atom_beyond_those_A": 3.33, "Voronoi_volume_A3": 15.2, "from_the_nearest_W_site_A": 1.83, "Bader_charge_e": -0.11}, "host_atoms_well_off_their_sites": 5, "over_the_lowest_form_eV": {"r²SCAN": 0.15}}, {"form": "D", "W_atom_farthest_off_a_site": {"height_A": 0.14, "neighbours_A": {"W": [2.34, 2.42, 2.58, 2.65, 2.77, 2.79]}, "next_atom_beyond_those_A": 3.01, "Voronoi_volume_A3": 16.0, "from_the_nearest_W_site_A": 1.71, "Bader_charge_e": -0.16}, "host_atoms_well_off_their_sites": 1, "over_the_lowest_form_eV": {"r²SCAN": 0.19}}, {"form": "E", "W_atom_farthest_off_a_site": {"height_A": 0.05, "neighbours_A": {"W": [2.32, 2.56, 2.58, 2.59, 2.61]}, "next_atom_beyond_those_A": 2.99, "Voronoi_volume_A3": 16.5, "from_the_nearest_W_site_A": 1.55, "Bader_charge_e": -0.16}, "host_atoms_well_off_their_sites": 1, "over_the_lowest_form_eV": {"r²SCAN": 0.21}}, {"form": "F", "W_atom_farthest_off_a_site": {"height_A": 0.14, "neighbours_A": {"W": [2.34, 2.42, 2.58, 2.65, 2.78, 2.79]}, "next_atom_beyond_those_A": 3.02, "Voronoi_volume_A3": 16.0, "from_the_nearest_W_site_A": 1.66, "Bader_charge_e": -0.16}, "host_atoms_well_off_their_sites": 2, "over_the_lowest_form_eV": {"r²SCAN": 0.25}}, {"form": "G", "W_atom_farthest_off_a_site": {"height_A": 0.05, "neighbours_A": {"W": [2.32, 2.57, 2.57, 2.6, 2.6]}, "next_atom_beyond_those_A": 2.99, "Voronoi_volume_A3": 16.5, "from_the_nearest_W_site_A": 1.6, "Bader_charge_e": -0.15}, "host_atoms_well_off_their_sites": 2, "over_the_lowest_form_eV": {"r²SCAN": 0.25}}, {"form": "H", "W_atom_farthest_off_a_site": {"height_A": 0.0, "neighbours_A": {"W": [2.36, 2.36, 2.6, 2.61, 2.79, 2.79, 2.93, 2.93, 3.0, 3.0]}, "next_atom_beyond_those_A": 3.79, "Voronoi_volume_A3": 15.0, "from_the_nearest_W_site_A": 1.78, "Bader_charge_e": -0.33}, "host_atoms_well_off_their_sites": 1, "over_the_lowest_form_eV": {"r²SCAN": 0.29}}, {"form": "I", "W_atom_farthest_off_a_site": {"height_A": 0.0, "neighbours_A": {"W": [2.35, 2.35, 2.6, 2.6, 2.8, 2.8, 2.93, 2.93, 3.0, 3.0]}, "next_atom_beyond_those_A": 3.79, "Voronoi_volume_A3": 15.0, "from_the_nearest_W_site_A": 1.7, "Bader_charge_e": -0.33}, "host_atoms_well_off_their_sites": 1, "over_the_lowest_form_eV": {"r²SCAN": 0.43}}, {"form": "J", "W_atom_farthest_off_a_site": {"height_A": 0.99, "neighbours_A": {"W": [2.5, 2.53, 2.55, 2.56, 2.56, 2.65, 2.73, 2.9]}, "next_atom_beyond_those_A": 3.16, "Voronoi_volume_A3": 15.0, "from_the_nearest_W_site_A": 1.46, "Bader_charge_e": -0.2}, "host_atoms_well_off_their_sites": 5, "over_the_lowest_form_eV": {"r²SCAN": 0.69}}, {"form": "K", "W_atom_farthest_off_a_site": {"height_A": 0.08, "neighbours_A": {"W": [2.36, 2.41]}, "next_atom_beyond_those_A": 2.7, "Voronoi_volume_A3": 15.4, "from_the_nearest_W_site_A": 1.72, "Bader_charge_e": -0.2}, "host_atoms_well_off_their_sites": 3, "over_the_lowest_form_eV": {"r²SCAN": 0.75}}], "formation_energy_eV": {"r²SCAN": 2.6, "PBEsol": 2.47, "RPBE": 2.24}, "main_hops": [{"hop": 1, "between_forms": ["G", "F"], "atoms_that_move_A": [["W", 1.44]], "W_at_the_top": {"height_A": 0.05, "neighbours_A": {"W": [2.34, 2.4, 2.5, 2.7, 2.8, 2.88]}, "next_atom_beyond_those_A": 3.0, "Voronoi_volume_A3": 15.7, "Bader_charge_e": -0.27}, "top_over_its_two_ends_eV": {"r²SCAN": [0.36, 0.36]}, "top_over_the_lowest_form_eV": {"r²SCAN": 0.61}}, {"hop": 2, "between_forms": ["E", "B"], "atoms_that_move_A": [["W", 1.39]], "W_at_the_top": {"height_A": 0.02, "neighbours_A": {"W": [2.32, 2.4, 2.63, 2.64, 2.66, 2.89]}, "next_atom_beyond_those_A": 3.01, "Voronoi_volume_A3": 15.6, "Bader_charge_e": -0.24}, "top_over_its_two_ends_eV": {"r²SCAN": [0.44, 0.5]}, "top_over_the_lowest_form_eV": {"r²SCAN": 0.65}}, {"hop": 3, "between_forms": ["G", "B"], "atoms_that_move_A": [["W", 1.85], ["W", 0.97]], "W_at_the_top": {"height_A": 0.01, "neighbours_A": {"W": [2.32, 2.42, 2.63, 2.64, 2.64, 2.89]}, "next_atom_beyond_those_A": 3.03, "Voronoi_volume_A3": 15.7, "Bader_charge_e": -0.19}, "top_over_its_two_ends_eV": {"r²SCAN": [0.46, 0.56]}, "top_over_the_lowest_form_eV": {"r²SCAN": 0.71}}, {"hop": 4, "between_forms": ["E", "D"], "atoms_that_move_A": [["W", 1.91], ["W", 0.98]], "W_at_the_top": {"height_A": 0.05, "neighbours_A": {"W": [2.33, 2.36]}, "next_atom_beyond_those_A": 2.62, "Voronoi_volume_A3": 15.3, "Bader_charge_e": -0.26}, "top": "A saddle that converged only to 0.20 eV/Å.", "top_over_its_two_ends_eV": {"r²SCAN": [0.53, 0.55]}, "top_over_the_lowest_form_eV": {"r²SCAN": 0.74}}, {"hop": 5, "between_forms": ["J", "C"], "atoms_that_move_A": [["W", 0.9], ["W", 0.81]], "W_at_the_top": {"height_A": 1.02, "neighbours_A": {"W": [2.47, 2.53, 2.56, 2.59, 2.61, 2.68, 2.73, 2.73, 2.92]}, "next_atom_beyond_those_A": 3.39, "Voronoi_volume_A3": 14.7, "Bader_charge_e": -0.22}, "top_over_its_two_ends_eV": {"r²SCAN": [0.21, 0.75]}, "top_over_the_lowest_form_eV": {"r²SCAN": 0.91}}, {"hop": 6, "between_forms": ["K", "C"], "atoms_that_move_A": [["W", 1.63], ["W", 1.32]], "W_at_the_top": {"height_A": 2.05, "neighbours_A": {"W": [2.48, 2.54, 2.66, 2.8, 2.82, 2.88, 3.0, 3.01, 3.06]}, "next_atom_beyond_those_A": 3.18, "Voronoi_volume_A3": 17.1, "Bader_charge_e": 0.09}, "top_over_its_two_ends_eV": {"r²SCAN": [0.89, 1.49]}, "top_over_the_lowest_form_eV": {"r²SCAN": 1.64}}, {"hop": 7, "between_forms": ["J", "E"], "atoms_that_move_A": [["W", 1.68], ["W", 1.51], ["W", 1.22], ["W", 0.93]], "W_at_the_top": {"height_A": 1.49, "neighbours_A": {"W": [2.36, 2.48, 2.57, 2.62, 2.86, 2.95, 2.96]}, "next_atom_beyond_those_A": 3.14, "Voronoi_volume_A3": 16.5, "Bader_charge_e": -0.13}, "top_over_its_two_ends_eV": {"r²SCAN": [1.26, 1.74]}, "top_over_the_lowest_form_eV": {"r²SCAN": 1.95}}], "lowest_route_along_[001]": {"hops_in_a_repeat": 8, "repeat_A": {"[001]": 12.68, "[1-20]": 0.0}, "highest_hop": 4, "migration_barrier_eV": {"r²SCAN": 0.74, "PBEsol": 0.83, "RPBE": 0.91}}, "lowest_route_along_[1-20]": {"highest_hop": 7, "migration_barrier_eV": {"r²SCAN": 1.95, "PBEsol": 1.91, "RPBE": 1.91}}}], "result": {"in the perfect crystal": {"carried_in_r²SCAN_by": "the W vacancy", "activation_energy_eV": {"r²SCAN": 5.49, "PBEsol": 5.15, "RPBE": 4.87}}, "along [001]": {"carried_in_r²SCAN_by": "the W vacancy", "activation_energy_eV": {"r²SCAN": 1.02, "PBEsol": 1.06, "RPBE": 0.93}}, "along [1-20]": {"carried_in_r²SCAN_by": "the W vacancy"}, "easiest_direction_less_the_perfect_crystal_eV": {"r²SCAN": -4.47, "PBEsol": -4.09, "RPBE": -3.95}, "log10_rates": {"about": "The common logarithm of (kT/h) exp(−E/kT), per second, with that activation energy as E. The prefactor is assumed, and entropies and correlation are left out, so it may be off by a few powers of ten.", "at_100_C": {"easiest direction": {"r²SCAN": -0.9, "PBEsol": -1.4, "RPBE": 0.3, "spread": 1.7}, "perfect crystal": {"r²SCAN": -61.3, "PBEsol": -56.7, "RPBE": -52.9, "spread": 8.4}}, "at_400_C": {"easiest direction": {"r²SCAN": 5.5, "PBEsol": 5.2, "RPBE": 6.2, "spread": 1.0}, "perfect crystal": {"r²SCAN": -28.0, "PBEsol": -25.4, "RPBE": -23.3, "spread": 4.7}}}}, "structures": {"of": "the W vacancy, at the boundary, relaxed in r²SCAN", "cell_A": [[12.676, 0.0, 0.0], [0.0, 7.0861, 0.0], [0.0, 0.0, 26.4684]], "boundary_at_z_A": 13.23, "symbols": "W W W W W W W W W W W W W W W W W W W W W W W W W W W W W W W W W W W W W W W W W W W W W W W W W W W W W W W W W W W W W W W W W W W W W W W W W W W W W W W W W W W W W W W W W W W W W W W W W W W W W W W W W W W W W W W W W W W W W W W W W W W W W W W W W W W W W W W W W W W W W W W W W", "lowest_form_A": [[3.17, 1.64, 0.0], [10.77, 1.75, 0.14], [0.67, 1.76, 0.32], [5.54, 4.14, 1.03], [8.75, 4.18, 1.05], [2.37, 4.17, 1.06], [11.91, 4.21, 1.06], [7.13, 6.47, 1.43], [4.02, 6.43, 1.46], [10.3, 6.39, 1.52], [0.83, 6.36, 1.56], [5.5, 6.36, 24.9], [8.72, 6.39, 24.95], [2.32, 6.43, 25.01], [11.88, 6.47, 25.04], [7.11, 4.21, 25.4], [3.97, 4.17, 25.41], [10.26, 4.18, 25.42], [0.79, 4.14, 25.44], [5.67, 1.76, 26.15], [8.24, 1.75, 26.32], [5.57, 1.47, 2.3], [8.79, 1.45, 2.41], [2.39, 1.43, 2.5], [11.91, 1.42, 2.53], [7.16, 3.6, 3.12], [3.98, 3.59, 3.13], [10.34, 3.59, 3.14], [0.81, 3.58, 3.15], [5.58, 5.76, 3.72], [8.74, 5.75, 3.75], [2.41, 5.74, 3.77], [11.91, 5.73, 3.79], [7.16, 0.77, 4.48], [4.01, 0.77, 4.5], [10.32, 0.76, 4.53], [0.83, 0.76, 4.55], [5.58, 2.92, 5.22], [8.75, 2.92, 5.23], [2.41, 2.92, 5.26], [11.92, 2.92, 5.27], [7.16, 5.06, 5.91], [4.0, 5.06, 5.91], [10.33, 5.05, 5.92], [0.83, 5.05, 5.93], [5.59, 0.1, 6.62], [8.74, 0.1, 6.64], [2.43, 7.18, 6.64], [11.92, 7.18, 6.66], [7.17, 2.23, 7.36], [4.0, 2.23, 7.36], [10.33, 2.22, 7.37], [0.83, 2.22, 7.37], [5.59, 4.38, 8.04], [8.75, 4.37, 8.05], [2.42, 4.37, 8.05], [11.92, 4.36, 8.05], [7.17, 6.51, 8.78], [4.01, 6.51, 8.78], [10.33, 6.5, 8.78], [0.83, 6.5, 8.79], [5.59, 1.55, 9.49], [8.75, 1.54, 9.5], [2.42, 1.54, 9.5], [11.92, 1.53, 9.51], [7.18, 3.7, 10.15], [4.01, 3.7, 10.15], [10.34, 3.69, 10.16], [0.84, 3.68, 10.16], [5.61, 5.85, 10.92], [8.78, 5.84, 10.9], [2.44, 5.84, 10.89], [11.95, 5.82, 10.87], [7.17, 0.88, 11.7], [3.99, 0.87, 11.69], [10.33, 0.84, 11.72], [0.83, 0.83, 11.72], [8.76, 3.02, 12.23], [2.42, 3.01, 12.23], [11.92, 3.01, 12.23], [7.3, 5.27, 13.04], [5.58, 3.05, 12.2], [10.48, 5.38, 13.03], [4.01, 5.25, 13.0], [13.55, 5.36, 13.03], [7.09, 2.81, 14.3], [3.98, 2.79, 14.31], [10.28, 2.89, 14.3], [0.79, 2.89, 14.3], [5.55, 0.25, 13.87], [8.65, 0.54, 14.67], [2.4, 0.53, 14.67], [11.86, 0.55, 14.66], [7.03, 5.55, 15.59], [3.9, 5.53, 15.59], [10.21, 5.56, 15.57], [0.71, 5.56, 15.57], [5.5, 3.41, 16.37], [8.66, 3.42, 16.34], [2.34, 3.42, 16.35], [11.84, 3.42, 16.36], [7.08, 1.26, 16.93], [3.91, 1.25, 16.93], [10.26, 1.27, 16.94], [0.75, 1.27, 16.94], [5.49, 6.27, 17.68], [8.67, 6.27, 17.68], [2.32, 6.27, 17.69], [11.84, 6.27, 17.69], [7.09, 4.14, 18.43], [3.91, 4.14, 18.44], [10.26, 4.15, 18.43], [0.75, 4.15, 18.44], [5.5, 2.01, 19.11], [8.68, 2.02, 19.1], [2.33, 2.02, 19.12], [11.84, 2.02, 19.12], [7.1, 6.99, 19.8], [3.91, 6.99, 19.81], [10.27, -0.08, 19.82], [0.75, -0.08, 19.84], [5.51, 4.89, 20.54], [8.68, 4.89, 20.55], [2.33, 4.89, 20.56], [11.85, 4.89, 20.57], [7.1, 2.77, 21.2], [3.92, 2.76, 21.22], [10.27, 2.77, 21.24], [0.75, 2.77, 21.26], [5.51, 0.63, 21.93], [8.69, 0.64, 21.94], [2.33, 0.64, 21.97], [11.85, 0.64, 21.99], [7.1, 5.63, 22.67], [3.93, 5.63, 22.68], [10.27, 5.65, 22.7], [0.76, 5.66, 22.74], [5.53, 3.5, 23.33], [8.67, 3.51, 23.34], [2.36, 3.51, 23.36], [11.85, 3.51, 23.37], [7.1, 1.35, 23.94], [3.95, 1.37, 23.98], [10.23, 1.39, 24.06], [0.77, 1.42, 24.16]], "top_of_the_easiest_route_A": [[3.17, 1.64, 0.0], [10.77, 1.75, 0.14], [0.67, 1.76, 0.32], [5.54, 4.14, 1.03], [8.75, 4.18, 1.05], [2.37, 4.17, 1.06], [11.91, 4.21, 1.06], [7.13, 6.47, 1.43], [4.02, 6.43, 1.46], [10.3, 6.39, 1.52], [0.83, 6.36, 1.56], [5.5, 6.36, 24.9], [8.72, 6.39, 24.95], [2.32, 6.43, 25.01], [11.88, 6.47, 25.04], [7.11, 4.21, 25.4], [3.97, 4.17, 25.41], [10.26, 4.18, 25.42], [0.79, 4.14, 25.44], [5.67, 1.76, 26.15], [8.24, 1.75, 26.32], [5.54, 1.44, 2.31], [8.76, 1.41, 2.4], [2.36, 1.39, 2.49], [11.88, 1.37, 2.53], [7.13, 3.54, 3.1], [3.94, 3.54, 3.12], [10.31, 3.53, 3.13], [0.77, 3.52, 3.14], [5.53, 5.69, 3.72], [8.69, 5.68, 3.76], [2.36, 5.67, 3.78], [11.86, 5.66, 3.8], [7.1, 0.69, 4.48], [3.95, 0.68, 4.5], [10.26, 0.68, 4.52], [0.77, 0.68, 4.54], [5.51, 2.82, 5.21], [8.68, 2.82, 5.23], [2.34, 2.82, 5.25], [11.84, 2.82, 5.27], [7.08, 4.95, 5.9], [3.92, 4.95, 5.91], [10.25, 4.95, 5.92], [0.75, 4.94, 5.93], [5.5, -0.02, 6.62], [8.65, -0.02, 6.64], [2.33, 7.06, 6.65], [11.82, 7.06, 6.66], [7.07, 2.09, 7.35], [3.9, 2.09, 7.35], [10.23, 2.08, 7.36], [0.73, 2.08, 7.37], [5.47, 4.22, 8.03], [8.63, 4.22, 8.04], [2.3, 4.22, 8.03], [11.8, 4.22, 8.06], [7.04, 6.35, 8.76], [3.88, 6.36, 8.77], [10.21, 6.35, 8.79], [0.71, 6.34, 8.79], [5.46, 1.37, 9.49], [8.62, 1.35, 9.52], [2.3, 1.36, 9.5], [11.8, 1.34, 9.54], [7.02, 3.51, 10.13], [3.86, 3.52, 10.13], [10.2, 3.49, 10.13], [0.71, 3.5, 10.13], [5.37, 5.67, 10.86], [8.54, 5.64, 10.89], [2.2, 5.65, 10.86], [11.71, 5.62, 10.93], [7.08, 0.65, 11.78], [10.24, 0.62, 11.82], [0.71, 0.61, 11.82], [5.47, 2.86, 12.17], [8.66, 2.91, 12.18], [2.31, 2.84, 12.17], [11.86, 2.92, 12.19], [6.28, 5.27, 13.25], [3.88, 7.77, 11.73], [9.12, 5.33, 13.38], [3.5, 5.24, 13.05], [12.02, 5.3, 13.49], [7.23, 2.9, 14.29], [4.03, 2.92, 14.29], [10.37, 2.91, 14.28], [0.86, 2.96, 14.28], [5.63, 0.71, 14.7], [8.8, 0.73, 14.75], [2.47, 0.71, 14.68], [11.98, 0.76, 14.76], [7.28, 5.73, 15.62], [4.14, 5.71, 15.54], [10.43, 5.75, 15.64], [0.95, 5.73, 15.56], [5.66, 3.58, 16.32], [8.82, 3.6, 16.33], [2.47, 3.6, 16.31], [11.98, 3.61, 16.33], [7.21, 1.44, 16.97], [4.04, 1.42, 16.94], [10.38, 1.45, 16.99], [0.88, 1.45, 16.96], [5.62, 6.42, 17.68], [8.8, 6.42, 17.71], [2.45, 6.42, 17.67], [11.97, 6.43, 17.7], [7.21, 4.29, 18.43], [4.03, 4.28, 18.41], [10.38, 4.29, 18.45], [0.87, 4.29, 18.43], [5.6, 2.14, 19.09], [8.78, 2.15, 19.11], [2.43, 2.15, 19.1], [11.95, 2.15, 19.12], [7.19, 7.11, 19.82], [4.0, 7.11, 19.81], [10.36, 0.03, 19.85], [0.85, 0.03, 19.84], [5.59, 4.99, 20.54], [8.76, 5.0, 20.56], [2.42, 4.99, 20.55], [11.93, 5.0, 20.57], [7.16, 2.86, 21.2], [3.99, 2.86, 21.21], [10.34, 2.86, 21.24], [0.83, 2.86, 21.25], [5.57, 0.71, 21.92], [8.75, 0.72, 21.95], [2.39, 0.72, 21.96], [11.92, 0.73, 21.99], [7.15, 5.7, 22.68], [3.98, 5.7, 22.69], [10.32, 5.71, 22.72], [0.81, 5.72, 22.74], [5.56, 3.54, 23.32], [8.71, 3.56, 23.34], [2.4, 3.56, 23.35], [11.89, 3.57, 23.36], [7.13, 1.39, 23.94], [3.97, 1.41, 23.97], [10.25, 1.43, 24.07], [0.8, 1.45, 24.16]]}, "notes_on_the_results": {"doubts": ["For the W vacancy, at the boundary: at its highest point along [1-20] the two sides have sheared by 0.5 Å, which one defect couldn't do to a wide boundary, so that barrier may depend on the cell's width.", "For the W vacancy, at the boundary: its highest hop along [001] moves 5 atoms at once, by 8.3 Å in all, in a cell only 7.1 Å wide, so its barrier may depend on that width.", "For the W vacancy, at the boundary: its highest hop along [1-20] moves 6 atoms at once, by 10.1 Å in all, in a cell only 7.1 Å wide, so its barrier may depend on that width.", "For the W interstitial, at the boundary: in its lowest form the two sides have sheared by 0.4 Å, which one defect couldn't do to a wide boundary, so its energy depends on the cell's coverage.", "For the W interstitial, at the boundary: its highest hop along [1-20] moves 4 atoms at once, by 5.3 Å in all, in a cell only 7.1 Å wide, so its barrier may depend on that width."]}, "run_times": ["search for forms and paths on the learned potential PET-MAD, 3 runs (129 to 147 atoms): 28 to 3,704 s each on 16 vCPUs (AMD EPYC).", "r²SCAN relaxations of forms, paths and saddles in the DFT code, 46 runs (127 to 147 atoms): 114 to 11,005 s each on 8 vCPUs (AMD EPYC, Intel Xeon).", "search for forms and paths on the learned potential PET-MAD, 25 runs (127 to 147 atoms): 3 to 5,157 s each on 8 vCPUs (AMD EPYC, AMD EPYC 9755, Intel Xeon).", "r²SCAN single point, with a search for lower electronic states, in the DFT code, 33 runs (129 to 147 atoms): 32 to 59 s each on one H100.", "PBEsol stresses of the perfect crystal, for its lattice, in the DFT code (1 atoms): 4 s on 16 vCPUs (AMD EPYC).", "PBEsol single point, with a search for lower electronic states, in the DFT code, 11 runs (129 to 147 atoms): 17 to 28 s each on one H100.", "RPBE stresses of the perfect crystal, for its lattice, in the DFT code (1 atoms): 5 s on 16 vCPUs (AMD EPYC).", "RPBE single point, with a search for lower electronic states, in the DFT code, 12 runs (127 to 147 atoms): 14 to 25 s each on one H100.", "r²SCAN single point, with a search for lower electronic states, in the DFT code, 2 runs (128 to 146 atoms): 241 to 611 s each on 16 vCPUs (AMD EPYC, Intel Xeon).", "PBEsol single point, with a search for lower electronic states, in the DFT code, 2 runs (128 to 146 atoms): 88 to 849 s each on 16 vCPUs (AMD EPYC, Intel Xeon).", "RPBE single point, with a search for lower electronic states, in the DFT code, 2 runs (128 to 146 atoms): 81 to 449 s each on 16 vCPUs (AMD EPYC, Intel Xeon).", "r²SCAN single point, with a search for lower electronic states, in the DFT code, 4 runs (127 to 129 atoms): 28 to 35 s each on one H200.", "PBEsol single point, with a search for lower electronic states, in the DFT code, 3 runs (127 to 129 atoms): 13 to 17 s each on one H200.", "r²SCAN relaxations of forms, paths and saddles in the DFT code, 8 runs (129 atoms): 10 to 138 s each on one H100.", "force constants on the learned potential PET-MAD, from which DFT's optimiser starts, 3 runs (129 atoms): 36 to 66 s each on 8 vCPUs (AMD EPYC 9755).", "RPBE single point, with a search for lower electronic states, in the DFT code, 2 runs (129 atoms): 13 to 16 s each on one H200."]}